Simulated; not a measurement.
{"formula": "Mg2HgZnS4", "space_group": "I-42m", "property": "large polarons", "method": {"name": "r²SCAN, by Fröhlich's model and Feynman's solution of it, from the band masses, the Born charges and the vibrations at Γ", "program": "dft", "known_error": "In our tests on six simple semiconductors and halides, the electrons' coupling lay within 20% of the value that follows from measurements in five (listed by Devreese, arXiv:cond-mat/0004497) and was half of it in CuCl (whose measured phonon we took from memory), and holes, edges of d or f bands and compounds of Pb, Bi or Po weren't tested."}, "notes": ["Spin–orbit coupling is left out. Where an edge is made of the levels of Hg, other than s levels, it can change that carrier's mass severalfold, and the other values change with the mass.", "Masses are in electron masses, at the polar phonons' energy from each band edge, and α is the Fröhlich coupling. The model leaves out short-range forces, which can trap a carrier whatever its α.", "The remaining notes are on the crystal's structure and ground state.", "The gap in r²SCAN is typically 20 to 30% too narrow, by our tests."], "values": {"electron_frohlich_coupling": 0.901, "electron_polaron_binding_meV": 30, "electron_polaron_mass_m_e": 0.27, "hole_frohlich_coupling": 1.83, "hole_polaron_binding_meV": 63, "hole_polaron_mass_m_e": null, "mean_longitudinal_polar_phonon_meV": 33}, "structure": {"cell": {"a": 5.691, "c": 11.155}, "sites": [["Mg", "4d", 0, 0.5, 0.25], ["Hg", "2a", 0, 0, 0], ["Zn", "2b", 0, 0, 0.5], ["S", "8i", 0.2326, 0.2326, 0.374]], "relaxed_in": "r²SCAN", "starting_structure": "a calculated one from the Alexandria database"}, "ground_state": {"method": "r²SCAN", "program": "dft", "energy_above_hull_meV_per_atom": 29, "magnetic_order": "none"}, "notes_on_the_results": {"notes": ["ε∞ is 5.08 and ε₀ is 9.26, and 1/ε∞ − 1/ε₀, as a mean over directions, is 0.0889. The longitudinal polar modes that screen most lie between 8 and 49 meV. One mean stands for them only roughly.", "Electrons, at Γ: the conductivity mass is 0.23, and α uses ⟨√m⟩² = 0.23. Summed over the polar modes, α is 0.90, and with a mean phonon of 33 meV the length √(ħ/2mω) is 22.4 Å. The polaron is bound by 30.4 meV, and its mass is 0.27.", "Holes, at Γ: the conductivity mass is 1.0, and α uses ⟨√m⟩² = 0.93, over 2 bands. Summed over the polar modes, α is 1.83, and with a mean phonon of 33 meV the length √(ħ/2mω) is 11.1 Å. The polaron is bound by 62.6 meV, and its mass is 1.5. With the band's anisotropy, the coupling adds to the polaron's mass, to first order, as α = 2.04 would in a round band. The bands' mixing, which is left out, would make the polaron heavier. By direction and band, the masses run from about 0.20 to 4.3 or more, so one mass stands for them only roughly. The band is no ellipsoid, and by a rough estimate its warping could change the polaron's mass by over a fifth. So the polaron's mass counts as no value.", "Each band within 0.12 eV of an edge is calculated out to 0.4 Å⁻¹ from it, and interpolated smoothly between the calculated directions. The conductivity mass is from the carriers' mean squared speed in those bands, by Boltzmann's weights. Their kT is set to two fifths of the phonons' energy, so that a parabolic band's current would be carried at that energy.", "For the coupling and the range of masses, a band is taken as a parabola in each direction, which understates α and the polaron's mass where it flattens further out. Where it doesn't reach the phonons' energy, the parabola is fitted where it comes nearest to that, and is rough. In the coupling, a split-off band counts by its Boltzmann factor at 300 K, or is left out if it's over 0.04 eV away and flat in some direction. A polaron's mass is the conductivity mass times the factor that Feynman's whole solution gives for the ellipsoid that best fits its band."]}, "run_times": {"this_property": ["r²SCAN DFPT Γ-point phonons, permittivity and Born charges with their ground state (8 atoms, 75 k-points, further k-points of its own for the field's response): 23 s on 16 vCPUs (AMD EPYC).", "r²SCAN single point with band energies (8 atoms, 75 k-points, bands at 49 k-points): 13 s on 4 vCPUs (AMD EPYC).", "Together these used 7.0 vCPU-minutes."]}}